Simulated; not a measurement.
{"material": "amorphous Si₆₄C₂₉O₇ at 2.610 g/cm³", "family": "covalent amorphous films", "design": {"base": "Si", "second": "O", "second_percent": 7, "third": "C", "third_percent": 29, "fourth": null, "fourth_percent": 0, "packing": 105}, "nominal_atomic_percent": {"C": 29.0, "O": 7.0, "Si": 64.0}, "method": "One cell of this glass, which learned potentials quenched from the melt and DFT then relaxed. One cell's values scatter about the glass's. Springs hindered gas molecules from forming while it was hot, and O from bonding to C or H. The density is an input. So fast a quench leaves far more dangling bonds than a real film has, and the composition may really crystallise or unmix. VASP then calculated the cells in r²SCAN+rVV10 at one k-point, without spin. A cell counts as relaxed if no force is over 0.15 eV/Å. A learned potential proposes how the ions follow a strain or a field, and directions in which it slides are pinned. That can leave one cell's modulus a fifth too high. The moduli are Voigt's averages, an upper bound. Neighbours are counted within 0.4 Å of the sum of their covalent radii but not across four-membered rings, and their means are over the atoms other than hydrogen. The mean bond length averages each kind of bond's median, and leaves out bonds to hydrogen. The formation energy is from the elements' crystals and molecules, whose runs had their own cutoff and k-meshes, with no correction. The electrons' responses are plain r²SCAN's. The spectrum is of independent electrons on a finer mesh, with the empty bands raised by HSE06's shift. The index is at 633 nm, from ε∞ in a finite field, with that spectrum's dispersion. A defect's absorption can pull a cell's index below √ε∞.", "check_against_measurements": {"summary": "Against measurements on deposited films, at their measured densities, this method's mean error, and its root-mean-square error in a change, were: Young's modulus 15% high and 31% (9 cases, and 4 with no value); index 31% high and 76% (10 cases, and 7 with no value); dielectric constant κ 4% low and 23% (13 cases, and 1 with no value). Over amorphous materials of all sorts, they were 1% high and 2% for 50 bond lengths, and 1% high and 13% for 53 coordination numbers. The index did no better than predicting no change. No formation energy or thermal conductivity was compared.", "properties": {"Young's modulus": {"bar": "missed, with an error in a change of 31%, against a bar of 22% and 143% for predicting no change", "least_change_taken_as_resolved": "37%"}, "dielectric constant κ": {"bar": "missed, with an error in a change of 23%, against a bar of 15% and 40% for predicting no change", "least_change_taken_as_resolved": "27%"}, "mean bond length": {"bar": "missed, with an error in a change of 2.7% among films, against a bar of 2% and 22% for predicting no change", "least_change_taken_as_resolved": "4%"}, "mean coordination number": {"bar": "missed, with an error in a change of 13% (15% among films), against a bar of 10% and 69% for predicting no change", "least_change_taken_as_resolved": "17%"}}, "failed": {"refractive index": "an error in a change of 76%, against a bar of 3.5% and 18% for predicting no change"}}, "atoms_in_the_cell": {"C": 29, "O": 7, "Si": 64}, "density_g_per_cm3": 2.61, "youngs_modulus_gpa": 184.63, "mean_coordination": 3.86, "mean_bond_length_angstrom": 2.046, "formation_energy_ev_per_atom": -0.065, "pressure_gpa": -2.016, "bulk_modulus_gpa": 107.653, "shear_modulus_gpa": 76.032, "failures": [], "structure_from_the_learned_potential": {"cubic_cell_side_angstrom": 11.283, "positions_angstrom": {"C": [[4.792, 10.541, 8.479], [5.013, 4.545, 9.192], [6.433, 0.878, 9.803], [0.639, 7.896, 8.55], [10.167, 11.248, 10.465], [6.27, 3.338, 0.514], [8.728, 9.101, 1.009], [7.959, 0.884, 1.242], [10.241, 9.389, 3.953], [7.807, 9.201, 9.392], [3.072, 3.66, 0.367], [2.923, 8.593, 10.304], [0.727, 8.236, 1.425], [5.052, 2.111, 7.225], [4.624, 0.943, 0.817], [1.529, 11.006, 8.962], [6.563, 7.216, 2.023], [1.026, 9.446, 6.303], [2.209, 5.327, 9.001], [3.524, 4.205, 6.355], [4.41, 3.07, 3.329], [4.838, 5.87, 4.28], [1.438, 1.128, 0.87], [3.273, 2.011, 9.509], [6.027, 10.138, 2.738], [2.905, 9.977, 1.788], [2.792, 7.244, 6.343], [5.619, 9.395, 0.081], [6.551, 5.031, 6.74]], "O": [[10.146, 10.097, 7.898], [10.505, 10.79, 1.75], [2.127, 4.653, 3.84], [4.768, 5.319, 1.546], [1.079, 11.083, 3.731], [3.467, 7.332, 2.362], [1.719, 8.543, 4.016]], "Si": [[11.186, 2.726, 8.433], [1.926, 1.463, 8.314], [6.083, 2.235, 3.865], [6.85, 8.956, 1.484], [7.916, 3.835, 3.75], [4.892, 6.536, 2.563], [1.267, 4.348, 0.476], [9.127, 10.546, 9.093], [4.464, 7.315, 5.397], [10.374, 9.166, 2.097], [5.743, 9.146, 4.419], [6.194, 10.239, 9.773], [3.086, 9.847, 8.877], [7.723, 9.178, 5.705], [7.383, 7.302, 3.764], [7.793, 8.23, 7.778], [1.825, 9.402, 0.318], [10.467, 6.208, 5.79], [0.739, 11.19, 10.75], [6.326, 1.494, 0.277], [4.879, 10.373, 6.513], [3.68, 4.472, 4.458], [1.092, 3.294, 3.742], [8.323, 1.063, 6.373], [10.221, 4.006, 4.797], [10.581, 6.963, 9.608], [4.602, 7.973, 10.698], [3.052, 5.731, 7.374], [0.509, 4.682, 9.51], [0.46, 9.748, 8.007], [7.207, 0.358, 2.928], [7.936, 4.482, 7.956], [2.276, 8.407, 2.516], [9.498, 3.024, 6.798], [7.333, 6.238, 0.471], [4.808, 6.4, 8.969], [9.758, 1.799, 10.028], [0.948, 7.538, 6.645], [6.535, 4.463, 10.236], [0.309, 2.554, 1.567], [9.396, 7.885, 4.626], [4.652, 10.518, 1.388], [5.151, 3.969, 7.355], [1.9, 7.12, 9.721], [4.584, 3.708, 1.465], [0.64, 6.647, 0.397], [6.607, 5.402, 4.881], [7.793, 4.117, 1.417], [4.849, 1.158, 8.807], [6.059, 6.85, 7.128], [9.26, 2.406, 0.967], [9.229, 6.388, 7.801], [8.616, 8.026, 10.733], [2.856, 9.138, 6.702], [0.677, 9.72, 4.548], [9.207, 10.901, 0.718], [3.39, 3.934, 9.826], [3.266, 2.263, 6.425], [2.097, 0.228, 2.475], [7.942, 1.178, 8.734], [3.073, 1.825, 3.942], [3.104, 1.761, 0.128], [5.988, 1.191, 5.939], [8.884, 10.795, 4.536]]}}, "structure_relaxed_by_dft": {"cubic_cell_side_angstrom": 11.283, "positions_angstrom": {"C": [[4.818, 10.5, 8.457], [5.013, 4.55, 9.176], [6.425, 0.863, 9.798], [0.621, 7.905, 8.53], [10.16, 11.243, 10.451], [6.271, 3.319, 0.524], [8.738, 9.094, 1.041], [7.966, 0.881, 1.227], [10.219, 9.41, 3.967], [7.838, 9.205, 9.408], [3.056, 3.654, 0.375], [2.923, 8.567, 10.31], [0.702, 8.21, 1.429], [5.051, 2.113, 7.219], [4.616, 0.935, 0.806], [1.544, 11.009, 8.992], [6.548, 7.212, 2.029], [1.036, 9.475, 6.302], [2.189, 5.351, 9.003], [3.528, 4.227, 6.352], [4.437, 3.044, 3.332], [4.857, 5.853, 4.261], [1.437, 1.115, 0.873], [3.274, 2.026, 9.504], [6.024, 10.143, 2.74], [2.901, 9.953, 1.798], [2.82, 7.289, 6.345], [5.624, 9.38, 0.085], [6.574, 5.025, 6.72]], "O": [[10.172, 10.13, 7.875], [10.519, 10.803, 1.751], [2.148, 4.646, 3.809], [4.779, 5.282, 1.543], [1.078, 11.1, 3.743], [3.41, 7.276, 2.422], [1.684, 8.555, 4.018]], "Si": [[11.164, 2.734, 8.451], [1.912, 1.467, 8.326], [6.108, 2.224, 3.868], [6.849, 8.959, 1.488], [7.939, 3.838, 3.744], [4.868, 6.524, 2.529], [1.261, 4.339, 0.512], [9.133, 10.559, 9.062], [4.478, 7.302, 5.376], [10.383, 9.171, 2.104], [5.765, 9.13, 4.392], [6.193, 10.227, 9.786], [3.093, 9.827, 8.894], [7.716, 9.256, 5.753], [7.369, 7.295, 3.771], [7.818, 8.256, 7.784], [1.816, 9.378, 0.33], [10.461, 6.227, 5.776], [0.73, 11.181, 10.77], [6.333, 1.48, 0.264], [4.916, 10.369, 6.477], [3.7, 4.462, 4.458], [1.108, 3.302, 3.718], [8.327, 1.105, 6.353], [10.249, 4.042, 4.783], [10.574, 6.983, 9.594], [4.592, 7.869, 10.815], [3.113, 5.778, 7.416], [0.501, 4.677, 9.542], [0.479, 9.753, 8.02], [7.221, 0.357, 2.921], [7.956, 4.493, 7.967], [2.252, 8.389, 2.526], [9.521, 3.052, 6.776], [7.314, 6.244, 0.441], [4.849, 6.434, 8.934], [9.715, 1.778, 10.002], [0.952, 7.558, 6.617], [6.508, 4.46, 10.249], [0.289, 2.518, 1.566], [9.351, 7.926, 4.677], [4.648, 10.492, 1.376], [5.153, 3.972, 7.341], [1.868, 7.124, 9.743], [4.587, 3.675, 1.466], [0.618, 6.615, 0.411], [6.622, 5.382, 4.868], [7.788, 4.124, 1.418], [4.851, 1.153, 8.801], [6.093, 6.858, 7.112], [9.235, 2.404, 0.932], [9.239, 6.389, 7.794], [8.626, 8.033, 10.756], [2.844, 9.183, 6.702], [0.652, 9.742, 4.558], [9.211, 10.886, 0.716], [3.394, 3.954, 9.835], [3.252, 2.29, 6.425], [2.1, 0.22, 2.478], [7.907, 1.183, 8.685], [3.091, 1.812, 3.962], [3.091, 1.761, 0.112], [5.97, 1.191, 5.919], [8.894, 10.842, 4.523]]}}, "run_times": ["melt and quenches on learned NEPs in LAMMPS, and an anneal on PET-MAD-S 1.6, 6 runs (100 atoms): 3,267 to 4,605 s each on 4 vCPUs (AMD EPYC, Intel Xeon).", "r²SCAN+rVV10 relaxation in VASP, 6 runs (100 atoms): 281 to 550 s each on 16 vCPUs (AMD EPYC, Intel Xeon).", "r²SCAN response to a field in VASP, 3 runs (100 atoms): 1,074 to 1,686 s each on 16 vCPUs (AMD EPYC, Intel Xeon).", "r²SCAN+rVV10 force constants in VASP, 3 runs (100 atoms): 410 to 743 s each on 16 vCPUs (AMD EPYC, Intel Xeon).", "r²SCAN+rVV10 elastic constants in VASP, 6 runs (100 atoms): 646 to 1,112 s each on 16 vCPUs (AMD EPYC, Intel Xeon).", "HSE06 levels in VASP, 4 runs (100 atoms): 109 to 145 s each on 16 vCPUs (AMD EPYC, Intel Xeon).", "r²SCAN optical spectrum in VASP, 4 runs (100 atoms): 263 to 665 s each on 16 vCPUs (AMD EPYC, Intel Xeon).", "r²SCAN response to a field in VASP, with no result: 52 s on 16 vCPUs (AMD EPYC)."]}